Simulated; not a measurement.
{"formula": "Mg2CdTe3", "space_group": "Cc", "property": "point defect", "of": {"defect": "In on Cd's site"}, "method": {"name": "HSE06 supercell at one k-point, with the atoms held where r²SCAN+rVV10 left them after a search in PBEsol, and corrected for its size", "program": "VASP 6.6.1, with our DFT code for the band gap and the permittivities, and pydefect 0.10.1 for the correction", "known_error": "Twenty donors' levels were 0.13 eV from measured ones on average, but the eight deeper than 0.1 eV were 0.3 off and the worst 1.2."}, "notes": ["Charges from +1 to −1 were calculated, in a supercell of 48 atoms whose images lie 12.1 Å apart. There, at one mean-value k-point, away from Γ, VASP relaxed ten defect structures with PBEsol, and then, with r²SCAN+rVV10, the best at each charge that the defect held. A relaxation stops, often at its first step in the second functional, once it is predicted to gain under 4 meV more in the first or 8 meV in the second, and that gain is counted. One that runs out of steps may have up to 50 meV left. The size correction (after Kumagai and Oba) uses a static permittivity of 8.1 to 8.2 by axis.", "The remaining notes are on the crystal's structure and ground state.", "The gap in r²SCAN+rVV10 is typically 20 to 30% too narrow, by our tests.", "With spin–orbit coupling a gap in r²SCAN+rVV10 is usually too narrow, so it needn't be nearer the real one than the gap without."], "caution": "Some of these results are doubtful; see the notes after them.", "structure": {"cell": {"a": 7.914, "b": 13.713, "c": 7.921, "beta": 109.45}, "sites": [["Mg", "4a", 0, 0.0831, 0], ["Mg", "4a", 0.0017, 0.2495, 0.5001], ["Cd", "4a", 0.0016, 0.4161, 1.0007], ["Te", "4a", 0.3733, 0.0853, 0.122], ["Te", "4a", 0.3748, 0.2524, 0.6272], ["Te", "4a", 0.3806, 0.4166, 0.1272]], "relaxed_in": "r²SCAN+rVV10", "starting_structure": "a calculated one from the Alexandria database"}, "values": {"host_band_gap_eV": 2.71, "stable_charges": null, "transition_levels": [{"charges": "+1/0", "above_valence_band_eV": null, "below_conduction_band_eV": null}, {"charges": "0/-1", "above_valence_band_eV": null, "below_conduction_band_eV": null}]}, "ground_state": {"method": "r²SCAN+rVV10", "program": "our DFT code", "energy_above_hull_meV_per_atom": 2, "magnetic_order": "none"}, "notes_on_the_results": {"notes": ["VASP then ran HSE06 on four of the defect's structures and on the perfect cell, with the atoms held. Those are the states that were stable in r²SCAN or might become so, and the hybrid hasn't tested any other charge. The valence-band top is the perfect cell's highest level, moved by r²SCAN's step from its k-point to the true top, and the gap of 2.7 eV is HSE06's by our DFT code. These values leave out spin–orbit coupling, which narrows the ground state's gap by 0.26 eV.", "As the Fermi level rises through the gap, the defect's charge seems to go from +1 to 0, then −1. (+1/0) isn't settled: at a charge of 0, the study in r²SCAN, with self-interaction taken out, traps its electron, and the hybrid binds it less than that study does, and by under 0.6 eV if at all, on a structure from that study. Whatever that state's energy, the charges +1 and −1 cross 2.20 eV above the valence-band top and 0.51 eV below the conduction-band bottom, so the donor level is at least that deep. (0/−1) isn't settled: at a charge of 0, the study in r²SCAN, with self-interaction taken out, traps its electron, and the hybrid binds it less than that study does, and by under 0.6 eV if at all, on a structure from that study. The charge of −1 may not be stable at all, since the state at a charge of 0 may lie lower.", "Counting from the valence-band top, the study from r²SCAN+rVV10's energies, in the same gap, has (+1/0) at 1.80 eV; (0/−1) unsettled at 2.48 eV. That study's energy at a charge of 0 isn't plain r²SCAN's, whose self-interaction tends to spread a carrier. The trapped electron's energy is taken from its orbital, as calculated in the same structure without that carrier. Not all of that study's levels are settled.", "At a charge of +1, it has 4 Te at 2.84 Å, where Cd had 4 Te at 2.83 Å. At a charge of −1, it has 3 Te at 3.04 Å, 2 Mg at 3.19 to 3.27 Å and 1 Cd at 3.32 Å, where Cd had 4 Te at 2.83 Å (of which 1 Te is now 4.36 Å away), and lies 2.0 Å off the site.", "With self-interaction taken out, the study in r²SCAN traps an electron 0.91 eV from the conduction-band bottom, at a charge of 0. Methods can differ by half an eV or more on such a carrier, even on one structure.", "These further numbers aren't settled. A state at a charge of 0 isn't counted, since a carrier is bound less than in r²SCAN with its self-interaction taken out. If it is counted, then by HSE06's own states, at +1, 0 and −1, (+1/0) lies 0.54 eV below the conduction-band bottom, and (0/−1) lies 0.48 eV below the conduction-band bottom.", "At a charge of −1 it has moved so far that it is really an interstitial beside a vacancy. Only the nearest neighbours are listed, so longer bonds may be left out.", "HSE06 often makes so wide a gap too narrow, by a few tenths of an eV or, in the widest, by over 2 eV, so levels may lie further from one edge or both than is given, and one just inside the true gap may be missed."]}, "run_times": {"this_property": ["Our DFT code, r²SCAN single point, 2 runs (12 atoms): 36 s (3×3×3 k-mesh) and 56 s (96 k-points) on 4 vCPUs (Intel Xeon Platinum 8488C).", "Our DFT code, r²SCAN single point with band energies, 3 runs (12 atoms): from 12 s (3×3×3 k-mesh, bands at 5 k-points) to 37 s (3×3×3 k-mesh, bands at 80 k-points) on 4 vCPUs (AMD EPYC), summing to 81 s.", "Our DFT code, HSE06 single point with band energies (12 atoms, 3×3×3 k-mesh, bands at 1 k-point): 86 s on 16 vCPUs (AMD EPYC).", "Our DFT code, r²SCAN DFPT Γ-point phonons, permittivity and Born charges with their ground state (12 atoms, 36 k-points, further k-points of its own for the field's response): 77 s on 16 vCPUs (AMD EPYC).", "pydefect, finite-size charge corrections, 16 runs: 2 to 3 s each on 4 vCPUs, summing to 38 s.", "Its runs, timed or not, include those on the perfect crystal, and the semilocal search for the defect's structures."]}}